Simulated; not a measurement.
{"formula": "Na2MgNpS4", "space_group": "P2/m", "property": "effective masses", "method": {"name": "r²SCAN without spin–orbit coupling or phonons, as the bare bands' conductivity masses, averaged over each edge's carriers at 300 K", "program": "The DFT code and BoltzTraP2 26.3.1", "known_error": "We have no test on magnets or on bands as narrow as its electrons', whose masses depend strongly on the functional, and whose real carriers often hop as small polarons."}, "notes": ["A carrier's mass is the harmonic mean over directions.", "The distance to the next band is the least at one k-point, among the states within 0.1 eV of the edge.", "The moments are held in their order, which a real crystal may have lost at 300 K. Another order, even of nearly the same energy, can halve or double a heavy mass.", "Values are capped at 50 mₑ. A heavier mass is only rough, and the interpolation's noise can make it far too light.", "In reality an actinide's 5f bands are much changed by spin–orbit coupling and by correlation, which are left out, so the figures for any edge that is made of them are only a rough guide.", "The remaining notes are on the crystal's structure and ground state.", "A partly filled 5f shell has several states in r²SCAN, and a calculation can end in one that is up to 0.1 eV per atom above the lowest, with another gap and another ranking of the magnetic orders.", "The ground state's moments on neptunium are the spins alone, without the orbital moments that spin–orbit coupling brings. The real moments on neptunium, and their order, may be quite different, or they may vanish.", "r²SCAN puts the filled 5f levels of neptunium too high and the empty ones too low, so the real gap may be much wider than r²SCAN's.", "With spin–orbit coupling a gap in r²SCAN is usually too narrow, so it needn't be nearer the real one than the gap without.", "r²SCAN can choose the wrong magnetic order, or give one to a crystal that really has none."], "caution": "Some of these results are doubtful; see the notes after them.", "values": {"electron_mass_mₑ": 5.5, "electron_masses_by_direction_mₑ": {"along b": 2.2, "at 2° from a": 11, "at 2° from the normal to the ab plane": "over 50"}, "electron_density_of_states_mass_mₑ": 7.9, "effective_density_of_conduction_states_at_300_K_per_cm3": 5.6e+20, "distance_to_the_next_conduction_band_of_its_spin_eV": 0.0, "hole_mass_mₑ": 3.0, "hole_masses_by_direction_mₑ": {"at 5° from a": 2.1, "along b": 2.1, "at 5° from the normal to the ab plane": 15}, "hole_density_of_states_mass_mₑ": 3.3, "effective_density_of_valence_states_at_300_K_per_cm3": 1.5e+20, "distance_to_the_next_valence_band_of_its_spin_eV": 0.06}, "structure": {"cell": {"a": 6.638, "b": 3.944, "c": 6.967, "beta": 108.55}, "sites": [["Na", "1a", 0, 0, 0], ["Na", "1e", 0.5, 0.5, 0], ["Mg", "1f", 0, 0.5, 0.5], ["Np", "1g", 0.5, 0, 0.5], ["S", "2m", 0.2375, 0, 0.7184], ["S", "2n", 0.2532, 0.5, 0.2722]], "relaxed_in": "r²SCAN", "starting_structure": "a calculated one from the Alexandria database"}, "ground_state": {"method": "r²SCAN", "program": "dft", "energy_above_hull_meV_per_atom": 20, "magnetic_order": "antiferromagnetic"}, "notes_on_the_results": {"notes": ["Electrons: 2.25 mₑ along b, 11.2 at 2° from a and 76 at 2° from the normal to the ab plane, with a harmonic mean of 5.48. Their density-of-states mass, with all bands and valleys, is 7.89 mₑ. At the edge's own wavevector, the next band of its spin lies 0.17 eV higher. Among the states within 0.1 eV of the edge, that vertical distance falls to zero.", "The gap of these bands, 1.37 eV, is well under HSE06's, 2.70, so their edges may be other states than the real ones, or have other shapes.", "The magnetic cell is twice as large as the crystal's primitive cell. That folds the bands, so the next band can be the same one, brought from another wavevector."]}, "run_times": {"this_property": ["r²SCAN single point with band energies, 5 runs (16 atoms, 135 k-points, spin-polarised): from 45 s to 2.9 min (both of those: bands at 320 k-points) on 16 vCPUs, summing to 8.2 min.", "BoltzTraP2, band interpolation and Boltzmann transport (16 atoms, 14 bands, 307 irreducible k-points): 9 s on 4 vCPUs (AMD EPYC).", "Together these used 2.2 vCPU-hours."]}}